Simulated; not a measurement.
{"formula": "Sr2MgAg3Sb4", "space_group": "P-4m2", "property": "electric field gradients and quadrupole couplings", "method": {"name": "r²SCAN+rVV10", "program": "dft", "known_error": "In our tests on 74 crystals, 83 quadrupole couplings of various elements lay typically 10% from the measured ones, and within 25% four times in five, though small ones can be far off."}, "notes": ["The gradients are for atoms at rest. Vzz is the tensor's principal value of largest size. A coupling is the size of eQVzz/h, for the isotope's tabulated quadrupole moment Q (Stone, IAEA, INDC(NDS)-0833, 2021). A site's number counts its element's sites in the structure's order.", "Spin–orbit coupling is left out, which can move the gradients at and beside Sb. In our tests it moved some heavy elements' by next to nothing, and Bi's in Bi₂Se₃ by over half."], "caution": "Some of these results are doubtful; see the notes after them.", "values": {"sites": {"Sr": {"Vzz_1e21_V_per_m2": 1.48, "asymmetry": 0.02, "isotope": "87Sr", "quadrupole_coupling_size_MHz": 10.9, "highest_NQR_line_MHz": 1.82}, "Mg": {"Vzz_1e21_V_per_m2": -0.34, "asymmetry": 0.0, "isotope": "25Mg", "quadrupole_coupling_size_MHz": 1.63, "highest_NQR_line_MHz": 0.49}, "Ag1": {"Vzz_1e21_V_per_m2": -1.49, "asymmetry": 0.0}, "Ag2": {"Vzz_1e21_V_per_m2": -4.29, "asymmetry": 0.05}, "Sb1": {"Vzz_1e21_V_per_m2": -24.9, "asymmetry": 0.0, "Vzz_axis": "along c", "isotope": "121Sb", "quadrupole_coupling_size_MHz": 327, "highest_NQR_line_MHz": 98.2}, "Sb2": {"Vzz_1e21_V_per_m2": -24.7, "asymmetry": 0.0, "Vzz_axis": "along c", "isotope": "121Sb", "quadrupole_coupling_size_MHz": 324, "highest_NQR_line_MHz": 97.3}, "Sb3": {"Vzz_1e21_V_per_m2": -6.58, "asymmetry": 0.55, "Vzz_axis": "at right angles to c", "isotope": "121Sb", "quadrupole_coupling_size_MHz": 86.4, "highest_NQR_line_MHz": 24.6}}}, "structure": {"cell": {"a": 4.729, "c": 11.802}, "sites": [["Sr", "2g", 0, 0.5, 0.2629], ["Mg", "1a", 0, 0, 0], ["Ag", "1b", 0.5, 0.5, 0], ["Ag", "2g", 0, 0.5, 0.6342], ["Sb", "1c", 0.5, 0.5, 0.5], ["Sb", "1d", 0, 0, 0.5], ["Sb", "2g", 0, 0.5, 0.8613]], "relaxed_in": "r²SCAN+rVV10", "starting_structure": "a calculated one from the Alexandria database"}, "ground_state": {"method": "r²SCAN+rVV10", "program": "dft", "energy_above_hull_meV_per_atom": 51, "magnetic_order": "none"}, "notes_on_the_results": {"notes": ["By Löwdin's projections, Sb1's p orbital along the axis of Vzz holds 1.42 electrons, and the two across it 1.11 each on average; Sb2's p orbital along the axis of Vzz holds 1.42 electrons, and the two across it 1.12 each on average; Sb3's p orbital along the axis of Vzz holds 1.51 electrons, and the two across it 1.43 each on average. These counts move charge from anions to cations, so they compare only between sites with like neighbours, and to about 0.03 electron. In our tests such counts followed large changes of a gradient, but not always those of about 10%.", "At Sr, Mg, Ag1 and Ag2, a coarser mesh of k-points may change the gradient by up to a quarter, or by 0.04 × 10²¹ V/m² where it is small."]}, "run_times": {"this_property": ["r²SCAN+rVV10 single point with electric field gradients, 2 runs (10 atoms): 22 s (726 k-points) and 26 s (1,440 k-points) on 16 vCPUs (AMD EPYC).", "r²SCAN+rVV10 single point (10 atoms, 384 k-points): 53 s on 4 vCPUs (AMD EPYC).", "Together these used 16 vCPU-minutes."]}}